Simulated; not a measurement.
{"formula": "Ca2IrZn2", "space_group": "Immm", "property": "relaxed structure and formation energy", "method": {"name": "r²SCAN", "program": "dft", "known_error": "On alloys and other crystals with few anions or none in our tests, it missed measured formation enthalpies by 0.05 eV per atom and volumes by 1.5% on average. Its competing phases and elements may have used any of our builds. Put on one zero, their energies agreed within 0.13 meV per atom in nine of ten, but about one magnetic run in fifty ended in another state."}, "notes": ["A learned potential took the relaxation's first steps, and DFT finished it. No distortion of lower symmetry was looked for, except any that an order of spins or orbitals brings, so the crystal may be unstable against one.", "The values with spin–orbit coupling rest on a further run, with no atom moved. All the others leave it out.", "The hull is built from a list of measured and predicted phases of these elements, in the same method. Most of those were relaxed by a learned potential and then loosely by DFT, which in a few left the potential's cell as it was.", "In our tests the cohesive energies of 22 transition metals missed by 0.4 eV per atom on average, and a compound carries its elements' errors in proportion.", "The states at the Fermi level are averaged over about 0.1 eV.", "The formation energy is relative to fcc Ca, fcc Ir and hcp Zn."], "structure": {"cell": {"a": 4.385, "b": 5.292, "c": 9.132}, "sites": [["Ca", "4i", 0, 0, 0.3101], ["Ir", "2b", 0, 0.5, 0.5], ["Zn", "4g", 0, 0.2421, 0]], "relaxed_in": "r²SCAN", "before_relaxation": {"source": "a calculated one from the Alexandria database", "space_group": "Immm", "cell": {"a": 4.346, "b": 5.474, "c": 9.112}, "sites": [["Ca", "4i", 0, 0, 0.3058], ["Ir", "2b", 0, 0.5, 0.5], ["Zn", "4g", 0, 0.2487, 0]]}}, "values": {"formation_energy_eV_per_atom": -0.4, "energy_above_hull_meV_per_atom": 34, "cohesive_energy_eV_per_atom": 3.25, "band_gap_eV": 0.0, "states_at_fermi_level_per_eV_per_atom": 0.43, "unenhanced_sommerfeld_coefficient_mJ_per_K2_per_mol_of_atoms": 1.01, "density_g_per_cm3": 6.32, "volume_Å3_per_atom": 21.19, "magnetic_order": "none", "formation_energy_with_spin_orbit_eV_per_atom": -0.392, "band_gap_with_spin_orbit_eV": 0.0, "states_at_fermi_level_with_spin_orbit_per_eV_per_atom": 0.47, "dimensions_of_bonding": 3, "is_polar": false, "nearest_neighbours_Å": {"Ir–Zn": 2.54, "Ca–Zn": 3.11}, "neighbours": {"Ca": "6 Zn at 3.11 Å, 4 Ir (2 at 3.16 and 2 at 3.58 Å) and 5 Ca (1 at 3.47 and 4 at 3.61 Å)", "Ir": "4 Zn at 2.54 Å and 8 Ca (4 at 3.16 and 4 at 3.58 Å) [icosahedron]", "Zn": "2 Ir at 2.54 Å, 2 Zn at 2.56 and 2.73 Å and 6 Ca at 3.11 Å"}, "lowest_mixture_of_other_formulas": [{"formula": "Ca2IrZn3", "space_group": "P6_3/mmc", "share_of_atoms": 0.45, "formation_energy_eV_per_atom": -0.436, "structure_is_from": "Alexandria"}, {"formula": "Ca3IrZn2", "space_group": "Pnma", "share_of_atoms": 0.3, "formation_energy_eV_per_atom": -0.378, "structure_is_from": "Alexandria"}, {"formula": "Ca4Ir3Zn3", "space_group": "Cm", "share_of_atoms": 0.25, "formation_energy_eV_per_atom": -0.494, "structure_is_from": "our own calculations"}], "energy_above_that_mixture_meV_per_atom": 33}, "notes_on_the_results": {"notes": ["The crystal lies 34 meV per atom above another structure of this formula, one from our own calculations in space group Imm2. That structure has a formation energy of −0.435 eV per atom and 21.1 Å³ per atom, and is listed with 5 atoms in its primitive cell. On its own mesh of k-points, that structure's gap is zero in r²SCAN.", "No lower state came from starting with parallel spins."]}, "run_times": {"relaxation_and_ground_state": ["The learned potential PET-MAD, first guess at the structure, which DFT may not use (5 atoms): 14 s on 4 vCPUs (AMD EPYC).", "r²SCAN single point, 5 runs (5 atoms): from 6 s (300 k-points, light settings) to 12 s (864 k-points) on 4 vCPUs (Intel Xeon), summing to 48 s.", "r²SCAN relaxation (5 atoms, 432 k-points, 7 steps): 19 s on 4 vCPUs (Intel Xeon).", "r²SCAN relaxation (5 atoms, 864 k-points, 6 steps): 19 s on 16 vCPUs (Intel Xeon).", "r²SCAN single point with band energies (5 atoms, 480 k-points, bands at 306 k-points): 24 s on 4 vCPUs (Intel Xeon).", "r²SCAN single point with density of states (5 atoms, 245 k-points, 1,960-point k-mesh for the density of states): 11 s on 4 vCPUs (Intel Xeon).", "r²SCAN+SOC single point with density of states (5 atoms, 245 k-points, 1,960-point k-mesh for the density of states): 45 s on 16 vCPUs (Intel Xeon).", "Together these used 25 vCPU-minutes."]}}